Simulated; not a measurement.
{"material": "Cu(111) on B-ended Mo₂B(001) (CuAl₂ structure)", "family": "metal films on borides", "design": {"metal": "Cu(111)", "substrate": "Mo2B(001):B"}, "interface": "Cu(111) on B-ended Mo₂B(001) (CuAl₂ structure)", "metal_structure": "fcc", "model": "A clean film on a clean face, at 0 K. It is strained to a common cell with at least six of its atoms to a layer, and never to a smaller one or a multiple of that, even where the two lattices match, so it usually meets the face at many different sites. The work of adhesion is the work to part them, or twice the metal's surface energy if that is less. The contact angle follows from it by the Young–Dupré equation.", "method": "r²SCAN+rVV10 with PAW at 450 eV, in the DFT code. The learned potential PET-MAD searched for the face's reconstruction and the film's placing, and DFT relaxed the lowest that it found, with the ceramic's lower half held and the film's outer layers rigid. There is no dipole correction. Each material's crystal and surface energy, and an insulator's band edges, were calculated once beforehand, and aren't among this design's timed runs.", "check_against_measurements": {"summary": "The work of adhesion was compared with published wetting, mostly read at second hand (Samsonov 1973, Passerone 2006 and 2007, and others). Nearly all is of liquid drops, whose works were divided by 0.78, the median ratio of the liquids' measured tensions to the calculated surface energies. On 18 pairs, changes were 1.21 J/m² off, against 1.36 for predicting none. All 18 were calculated to wet fully, though 13 were measured at over 90°, perhaps on oxidised faces. Each value is then twice the metal's surface energy, whatever the substrate. With one disputed pair, Cu on TiB₂, the method is no better than predicting no change. The height is unchecked. Those pairs are all on TiB₂, ZrB₂ and HfB₂, so the other borides are unchecked, as are films of Sb, Bi and compounds.", "properties": {"work of adhesion": {"bar": "missed, with an error in a change of 1.21 J/m² where at most 0.45 was allowed, and 55% of signs right where 80% were needed", "least_change_taken_as_resolved": "1.3 J/m²"}}}, "warnings": ["This face's ending names its highest atoms, or an ionic crystal's highest cation, which needn't make up its whole outer plane."], "work_of_adhesion_J_per_m2": 3.58, "work_to_part_J_per_m2": 3.58, "work_to_part_before_sides_relax_J_per_m2": 3.86, "work_to_part_by_PET_MAD_J_per_m2": 3.01, "given_back_as_sides_relax_J_per_m2": {"film": 0.14, "ceramic": 0.14}, "contact_angle_degrees": 22, "metal_surface_energy_J_per_m2": 1.85, "ceramic_surface_energy_mean_of_both_faces_J_per_m2": 3.36, "first_layer_above_highest_ceramic_atom_angstrom": 1.57, "first_layer_to_nearest_ceramic_atom": {"Cu–Mo": {"least_angstrom": 2.59, "mean_angstrom": 2.71, "film_atoms": 23, "film_atoms_near_the_least": 22, "near_means_within_angstrom": 0.35}, "Cu–B": {"least_angstrom": 1.96, "mean_angstrom": 2.23, "film_atoms": 23, "film_atoms_near_the_least": 19, "near_means_within_angstrom": 0.35}}, "in_the_top_angstrom_of_a_cell_of_the_bare_face": "2 B and 4 Mo", "area_angstrom2": 122.3, "film_principal_strains": [0.0297, -0.0593], "angle_as_laid_between_film_shortest_in_plane_bond_and_face_shortest_repeat_degrees": 11.3, "k_mesh": [3, 3, 1], "crystals": ["Mo₂B is indexed in I4/mcm, with a = 5.530 Å, c = 4.740 Å, as DFT relaxed it. It started from the Crystallography Open Database's entry 1511240, which PET-MAD relaxed first."], "structure_relaxed_by_PET_MAD": {"cell_angstrom": [[11.06, 0.0, 0.0], [0.0, 11.06, 0.0], [0.0, 0.0, 26.734]], "elements": ["Mo", "Mo", "Mo", "Mo", "Mo", "Mo", "Mo", "Mo", "Mo", "Mo", "Mo", "Mo", "Mo", "Mo", "Mo", "Mo", "B", "B", "B", "B", "B", "B", "B", "B", "Mo", "Mo", "Mo", "Mo", "Mo", "Mo", "Mo", "Mo", "Mo", "Mo", "Mo", "Mo", "Mo", "Mo", "Mo", "Mo", "B", "B", "B", "B", "B", "B", "B", "B", "Mo", "Mo", "Mo", "Mo", "Mo", "Mo", "Mo", "Mo", "Mo", "Mo", "Mo", "Mo", "Mo", "Mo", "Mo", "Mo", "B", "B", "B", "B", "B", "B", "B", "B", "Mo", "Mo", "Mo", "Mo", "Mo", "Mo", "Mo", "Mo", "Mo", "Mo", "Mo", "Mo", "Mo", "Mo", "Mo", "Mo", "B", "B", "B", "B", "B", "B", "B", "B", "Cu", "Cu", "Cu", "Cu", "Cu", "Cu", "Cu", "Cu", "Cu", "Cu", "Cu", "Cu", "Cu", "Cu", "Cu", "Cu", "Cu", "Cu", "Cu", "Cu", "Cu", "Cu", "Cu", "Cu", "Cu", "Cu", "Cu", "Cu", "Cu", "Cu", "Cu", "Cu", "Cu", "Cu", "Cu", "Cu", "Cu", "Cu", "Cu", "Cu", "Cu", "Cu", "Cu", "Cu", "Cu", "Cu", "Cu", "Cu", "Cu", "Cu", "Cu", "Cu", "Cu", "Cu", "Cu", "Cu", "Cu", "Cu", "Cu", "Cu", "Cu", "Cu", "Cu", "Cu", "Cu", "Cu", "Cu", "Cu", "Cu", "Cu", "Cu", "Cu", "Cu", "Cu", "Cu", "Cu", "Cu", "Cu", "Cu", "Cu", "Cu", "Cu", "Cu", "Cu", "Cu", "Cu", "Cu", "Cu", "Cu", "Cu", "Cu", "Cu"], "positions_angstrom": [[3.636, 0.998, 5.507], [3.636, 6.528, 5.507], [9.166, 0.998, 5.507], [9.166, 6.528, 5.507], [0.992, 1.898, 5.504], [0.992, 7.428, 5.504], [6.522, 1.898, 5.504], [6.522, 7.428, 5.504], [1.894, 4.54, 5.502], [1.894, 10.07, 5.502], [7.424, 4.54, 5.502], [7.424, 10.07, 5.502], [4.539, 3.633, 5.5], [4.539, 9.163, 5.5], [10.069, 3.633, 5.5], [10.069, 9.163, 5.5], [2.765, 2.768, 6.698], [2.765, 8.298, 6.698], [8.295, 2.768, 6.698], [8.295, 8.298, 6.698], [-0.0, 11.059, 6.406], [-0.0, 5.529, 6.406], [5.53, 11.059, 6.406], [5.53, 5.529, 6.406], [0.936, 3.733, 7.783], [0.936, 9.263, 7.783], [6.466, 3.733, 7.783], [6.466, 9.263, 7.783], [3.732, 4.594, 7.783], [3.732, 10.124, 7.783], [9.263, 4.594, 7.783], [9.263, 10.124, 7.783], [4.595, 1.799, 7.784], [4.595, 7.329, 7.784], [10.125, 1.799, 7.784], [10.125, 7.329, 7.784], [1.799, 0.935, 7.784], [1.799, 6.465, 7.784], [7.329, 0.935, 7.784], [7.329, 6.465, 7.784], [2.765, 2.765, 8.983], [2.765, 8.295, 8.983], [8.295, 2.765, 8.983], [8.295, 8.295, 8.983], [0.0, 0.0, 8.982], [0.0, 5.53, 8.982], [5.53, 0.0, 8.982], [5.53, 5.53, 8.982], [3.697, 0.952, 10.156], [3.714, 6.461, 10.202], [9.227, 0.943, 10.201], [9.237, 6.475, 10.223], [0.922, 1.838, 10.162], [0.942, 7.335, 10.203], [6.476, 1.845, 10.206], [6.493, 7.354, 10.224], [1.815, 4.598, 10.206], [1.833, 10.108, 10.157], [7.353, 4.584, 10.228], [7.363, 10.117, 10.204], [4.589, 3.728, 10.203], [4.608, 9.224, 10.16], [10.098, 3.709, 10.224], [10.115, 9.218, 10.202], [0.018, -0.026, 11.369], [-0.01, 5.522, 11.478], [5.513, 0.023, 11.368], [5.54, 5.534, 11.479], [2.755, 2.797, 11.384], [2.777, 8.262, 11.382], [8.293, 2.732, 11.476], [8.305, 8.329, 11.476], [0.91, 3.646, 12.52], [0.938, 9.165, 12.466], [6.475, 3.724, 12.609], [6.451, 9.304, 12.564], [3.7, 4.601, 12.597], [3.667, 10.156, 12.426], [9.207, 4.558, 12.576], [9.276, 10.148, 12.558], [4.591, 1.892, 12.471], [4.619, 7.413, 12.519], [10.142, 1.756, 12.562], [10.12, 7.334, 12.608], [1.864, 0.9, 12.422], [1.834, 6.456, 12.59], [7.316, 0.913, 12.555], [7.384, 6.505, 12.566], [2.72, 2.703, 13.242], [2.808, 8.349, 13.235], [8.318, 2.688, 13.382], [8.28, 8.366, 13.382], [0.134, -0.069, 13.332], [-0.008, 5.453, 13.394], [5.395, 0.066, 13.331], [5.544, 5.606, 13.384], [8.444, 9.838, 15.034], [10.388, 11.398, 15.112], [9.987, 13.886, 14.956], [9.558, 16.255, 15.089], [8.96, 7.451, 15.09], [12.832, 10.384, 14.776], [12.28, 12.874, 14.795], [11.898, 15.33, 15.085], [11.439, 17.748, 15.015], [10.803, 9.024, 14.872], [14.814, 11.746, 14.782], [14.309, 14.163, 15.097], [13.842, 16.604, 15.003], [13.379, 7.984, 15.105], [17.289, 10.726, 15.097], [16.858, 13.092, 14.868], [16.256, 15.443, 15.016], [15.795, 17.861, 15.079], [15.406, 9.243, 14.794], [8.168, 12.271, 15.028], [7.651, 14.66, 15.092], [18.14, 16.92, 15.068], [17.69, 8.231, 14.959], [8.011, 8.465, 17.132], [9.944, 9.915, 17.09], [9.481, 12.343, 17.147], [9.011, 14.726, 17.128], [8.493, 17.117, 17.136], [12.322, 8.953, 17.064], [11.902, 11.336, 17.052], [11.415, 13.742, 17.031], [10.923, 16.177, 17.163], [10.417, 7.517, 17.097], [14.284, 10.322, 16.906], [13.81, 12.724, 17.034], [13.328, 15.166, 17.128], [12.847, 17.592, 17.1], [16.693, 9.382, 17.066], [16.187, 11.786, 17.057], [15.746, 14.159, 17.097], [15.255, 16.568, 17.116], [14.795, 7.942, 17.105], [7.565, 10.873, 17.132], [18.125, 13.246, 17.091], [17.644, 15.632, 17.14], [17.175, 18.045, 17.129], [7.522, 7.04, 19.178], [9.446, 8.482, 19.178], [8.965, 10.887, 19.178], [8.484, 13.291, 19.178], [8.003, 15.696, 19.178], [11.85, 7.521, 19.178], [11.369, 9.925, 19.178], [10.888, 12.329, 19.178], [10.408, 14.734, 19.178], [9.927, 17.138, 19.178], [13.774, 8.963, 19.178], [13.293, 11.368, 19.178], [12.812, 13.772, 19.178], [12.331, 16.176, 19.178], [16.178, 8.002, 19.178], [15.697, 10.406, 19.178], [15.216, 12.81, 19.178], [14.735, 15.215, 19.178], [14.254, 17.619, 19.178], [18.102, 9.444, 19.178], [17.621, 11.848, 19.178], [17.14, 14.253, 19.178], [16.659, 16.657, 19.178], [8.484, 9.604, 21.234], [10.408, 11.047, 21.234], [9.927, 13.451, 21.234], [9.446, 15.856, 21.234], [8.965, 7.2, 21.234], [12.812, 10.085, 21.234], [12.331, 12.49, 21.234], [11.85, 14.894, 21.234], [11.369, 17.298, 21.234], [10.888, 8.643, 21.234], [14.735, 11.528, 21.234], [14.254, 13.932, 21.234], [13.774, 16.337, 21.234], [13.293, 7.681, 21.234], [17.14, 10.566, 21.234], [16.659, 12.97, 21.234], [16.178, 15.375, 21.234], [15.697, 17.779, 21.234], [15.216, 9.124, 21.234], [8.003, 12.009, 21.234], [7.522, 14.413, 21.234], [18.102, 16.818, 21.234], [17.621, 8.162, 21.234]]}, "structure_relaxed_by_DFT": {"cell_angstrom": [[11.06, 0.0, 0.0], [0.0, 11.06, 0.0], [0.0, 0.0, 26.734]], "elements": ["Mo", "Mo", "Mo", "Mo", "Mo", "Mo", "Mo", "Mo", "Mo", "Mo", "Mo", "Mo", "Mo", "Mo", "Mo", "Mo", "B", "B", "B", "B", "B", "B", "B", "B", "Mo", "Mo", "Mo", "Mo", "Mo", "Mo", "Mo", "Mo", "Mo", "Mo", "Mo", "Mo", "Mo", "Mo", "Mo", "Mo", "B", "B", "B", "B", "B", "B", "B", "B", "Mo", "Mo", "Mo", "Mo", "Mo", "Mo", "Mo", "Mo", "Mo", "Mo", "Mo", "Mo", "Mo", "Mo", "Mo", "Mo", "B", "B", "B", "B", "B", "B", "B", "B", "Mo", "Mo", "Mo", "Mo", "Mo", "Mo", "Mo", "Mo", "Mo", "Mo", "Mo", "Mo", "Mo", "Mo", "Mo", "Mo", "B", "B", "B", "B", "B", "B", "B", "B", "Cu", "Cu", "Cu", "Cu", "Cu", "Cu", "Cu", "Cu", "Cu", "Cu", "Cu", "Cu", "Cu", "Cu", "Cu", "Cu", "Cu", "Cu", "Cu", "Cu", "Cu", "Cu", "Cu", "Cu", "Cu", "Cu", "Cu", "Cu", "Cu", "Cu", "Cu", "Cu", "Cu", "Cu", "Cu", "Cu", "Cu", "Cu", "Cu", "Cu", "Cu", "Cu", "Cu", "Cu", "Cu", "Cu", "Cu", "Cu", "Cu", "Cu", "Cu", "Cu", "Cu", "Cu", "Cu", "Cu", "Cu", "Cu", "Cu", "Cu", "Cu", "Cu", "Cu", "Cu", "Cu", "Cu", "Cu", "Cu", "Cu", "Cu", "Cu", "Cu", "Cu", "Cu", "Cu", "Cu", "Cu", "Cu", "Cu", "Cu", "Cu", "Cu", "Cu", "Cu", "Cu", "Cu", "Cu", "Cu", "Cu", "Cu", "Cu", "Cu"], "positions_angstrom": [[3.636, 0.998, 5.507], [3.636, 6.528, 5.507], [9.166, 0.998, 5.507], [9.166, 6.528, 5.507], [0.992, 1.898, 5.504], [0.992, 7.428, 5.504], [6.522, 1.898, 5.504], [6.522, 7.428, 5.504], [1.894, 4.54, 5.502], [1.894, 10.07, 5.502], [7.424, 4.54, 5.502], [7.424, 10.07, 5.502], [4.539, 3.633, 5.5], [4.539, 9.163, 5.5], [10.069, 3.633, 5.5], [10.069, 9.163, 5.5], [2.765, 2.768, 6.698], [2.765, 8.298, 6.698], [8.295, 2.768, 6.698], [8.295, 8.298, 6.698], [-0.0, 11.059, 6.406], [-0.0, 5.529, 6.406], [5.53, 11.059, 6.406], [5.53, 5.529, 6.406], [0.936, 3.733, 7.783], [0.936, 9.263, 7.783], [6.466, 3.733, 7.783], [6.466, 9.263, 7.783], [3.732, 4.594, 7.783], [3.732, 10.124, 7.783], [9.263, 4.594, 7.783], [9.263, 10.124, 7.783], [4.595, 1.799, 7.784], [4.595, 7.329, 7.784], [10.125, 1.799, 7.784], [10.125, 7.329, 7.784], [1.799, 0.935, 7.784], [1.799, 6.465, 7.784], [7.329, 0.935, 7.784], [7.329, 6.465, 7.784], [2.765, 2.765, 8.983], [2.765, 8.295, 8.983], [8.295, 2.765, 8.983], [8.295, 8.295, 8.983], [0.0, 0.0, 8.982], [0.0, 5.53, 8.982], [5.53, 0.0, 8.982], [5.53, 5.53, 8.982], [3.699, 0.958, 10.128], [3.717, 6.463, 10.172], [9.234, 0.944, 10.174], [9.25, 6.474, 10.2], [0.924, 1.828, 10.136], [0.948, 7.323, 10.179], [6.478, 1.844, 10.177], [6.486, 7.346, 10.19], [1.814, 4.596, 10.175], [1.831, 10.102, 10.126], [7.342, 4.586, 10.198], [7.357, 10.118, 10.175], [4.582, 3.737, 10.18], [4.607, 9.232, 10.135], [10.105, 3.716, 10.193], [10.113, 9.217, 10.175], [0.023, -0.04, 11.325], [-0.002, 5.528, 11.448], [5.51, 0.04, 11.327], [5.533, 5.532, 11.445], [2.745, 2.8, 11.345], [2.785, 8.262, 11.338], [8.293, 2.736, 11.438], [8.301, 8.328, 11.436], [0.89, 3.634, 12.505], [0.943, 9.15, 12.456], [6.482, 3.725, 12.596], [6.451, 9.314, 12.535], [3.689, 4.605, 12.591], [3.666, 10.171, 12.407], [9.208, 4.563, 12.546], [9.274, 10.145, 12.531], [4.591, 1.912, 12.455], [4.64, 7.427, 12.494], [10.141, 1.748, 12.532], [10.113, 7.341, 12.597], [1.862, 0.892, 12.409], [1.846, 6.455, 12.586], [7.318, 0.92, 12.537], [7.386, 6.503, 12.539], [2.702, 2.698, 13.233], [2.832, 8.359, 13.22], [8.335, 2.692, 13.373], [8.261, 8.373, 13.373], [0.136, -0.088, 13.312], [-0.012, 5.455, 13.387], [5.39, 0.088, 13.315], [5.548, 5.611, 13.378], [8.452, 9.849, 14.991], [10.376, 11.43, 15.059], [10.0, 13.914, 14.895], [9.554, 16.26, 15.048], [8.978, 7.456, 15.053], [12.834, 10.405, 14.747], [12.3, 12.901, 14.771], [11.917, 15.339, 15.048], [11.436, 17.764, 14.972], [10.804, 9.046, 14.84], [14.817, 11.742, 14.747], [14.341, 14.172, 15.064], [13.849, 16.617, 15.0], [13.347, 8.003, 15.069], [17.304, 10.72, 15.05], [16.86, 13.095, 14.835], [16.261, 15.451, 14.986], [15.79, 17.88, 15.04], [15.402, 9.235, 14.759], [8.165, 12.298, 14.994], [7.64, 14.69, 15.05], [18.142, 16.948, 15.04], [17.694, 8.238, 14.915], [8.002, 8.45, 17.083], [9.93, 9.909, 17.042], [9.473, 12.335, 17.1], [9.0, 14.711, 17.073], [8.484, 17.101, 17.091], [12.308, 8.945, 17.023], [11.885, 11.327, 17.004], [11.407, 13.733, 16.987], [10.912, 16.162, 17.11], [10.408, 7.501, 17.056], [14.278, 10.308, 16.873], [13.8, 12.71, 16.985], [13.325, 15.15, 17.088], [12.834, 17.578, 17.056], [16.686, 9.368, 17.014], [16.182, 11.769, 17.01], [15.742, 14.141, 17.058], [15.253, 16.552, 17.067], [14.779, 7.927, 17.056], [7.56, 10.86, 17.089], [18.119, 13.234, 17.044], [17.631, 15.622, 17.09], [17.164, 18.031, 17.082], [7.524, 7.038, 19.119], [9.448, 8.481, 19.119], [8.967, 10.886, 19.119], [8.486, 13.29, 19.119], [8.005, 15.694, 19.119], [11.852, 7.519, 19.119], [11.371, 9.924, 19.119], [10.89, 12.328, 19.119], [10.41, 14.733, 19.119], [9.929, 17.137, 19.119], [13.776, 8.962, 19.119], [13.295, 11.366, 19.119], [12.814, 13.771, 19.119], [12.333, 16.175, 19.119], [16.18, 8.0, 19.119], [15.699, 10.405, 19.119], [15.218, 12.809, 19.119], [14.737, 15.214, 19.119], [14.256, 17.618, 19.119], [18.104, 9.443, 19.119], [17.623, 11.847, 19.119], [17.142, 14.252, 19.119], [16.661, 16.656, 19.119], [8.486, 9.603, 21.175], [10.41, 11.046, 21.175], [9.929, 13.45, 21.175], [9.448, 15.855, 21.175], [8.967, 7.199, 21.175], [12.814, 10.084, 21.175], [12.333, 12.488, 21.175], [11.852, 14.893, 21.175], [11.371, 17.297, 21.175], [10.89, 8.641, 21.175], [14.737, 11.527, 21.175], [14.256, 13.931, 21.175], [13.776, 16.336, 21.175], [13.295, 7.68, 21.175], [17.142, 10.565, 21.175], [16.661, 12.969, 21.175], [16.18, 15.374, 21.175], [15.699, 17.778, 21.175], [15.218, 9.122, 21.175], [8.005, 12.008, 21.175], [7.524, 14.412, 21.175], [18.104, 16.816, 21.175], [17.623, 8.161, 21.175]]}, "run_times": ["search of a film's placings with PET-MAD (188 atoms): 126 s on 16 vCPUs (AMD EPYC).", "r²SCAN+rVV10 relaxation of a slab (188 atoms): 515 s on 60 vCPUs (AMD EPYC).", "r²SCAN+rVV10 relaxation of a slab, 4 runs (92 to 96 atoms): 69 to 646 s each on 16 vCPUs (AMD EPYC)."]}